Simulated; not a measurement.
{"molecule": "SnF4(py)", "what": "The cross section and rate for the ionisation of tetrafluoro(pyridine)tin by electrons, with its polarisability, in the gas", "formula": "C5H5F4NSn", "ligands": {"py": "pyridine"}, "about": "Each species is calculated as one molecule in vacuum, in its lowest form found. Molecules are chosen to fill series, and some have never been made.", "series": ["The ions of MF4(py), in the gas", "The ions of SnF4L (L neutral), in the gas"], "method": {"structure": "The lowest form found of the neutral, a singlet, from starts that the learned potential OrbMol-v2 proposed. It was relaxed in ωB97X-D3(BJ), in PySCF.", "cross_section": "The binary-encounter-Bethe (BEB) model of Kim and Rudd (Phys. Rev. A 50, 3954), a formula with no fitted constant, on the binding and kinetic energies of Hartree–Fock orbitals from PySCF 2.15.1. Those are in def2-TZVP. The level with the largest share (100%) of the orbital that ωB97X-D3(BJ)'s ion lacks is moved to ωB97M-V's vertical ionisation energy, as is any that lies above that, and the others keep Hartree–Fock's energies, which are often too deep. The rates depend strongly on those levels, so they're rougher than the peak. It's the total over all the ions that a collision gives, but leaves out excitation followed by autoionisation. Orbitals of like energies are listed together. Atoms beyond Ne have that basis uncontracted, and SBKJC core potentials, after Huo and Kim (Chem. Phys. Lett. 319, 576). Ionisation from those cores is left out.", "on_G₀W₀'s_levels": "The same sum, on ωB97X-D3(BJ)'s orbitals in that basis, with their binding energies from PySCF's G₀W₀ (density-fitted, by analytic continuation), and with no level moved. Each estimates a band of the photoelectron spectrum, without spin–orbit coupling, though beyond about 20 eV a real band often breaks up into satellites. Levels that DFT puts deeper than 40 eV only keep DFT's energies, and are marked so. A level's make-up is Löwdin's, in the free atoms' orbitals.", "dipole_and_polarisability": "ωB97M-V without its VV10 term, in PySCF, with all electrons in x2c-TZVPPall and diffuse functions. The polarisability is the electronic part alone, from the dipole in small static fields."}, "checks_against_measurements": ["On 13 measured peak cross sections of main-group molecules (etchants, CO2 and halides of Si, Ga, Ge and Sn), BEB on Hartree–Fock's levels is off by a mean of 1.54 Å² (20.6%), and it misses the limits that were set beforehand (20% in values, 50% in their differences, and 85% of those with the right sign). Its mean signed error is -9.8%, and its largest is 3.71 Å². Its differences between related molecules are 38% off, and 10 of the 11 that are clearly not zero have the right sign. On those 13, BEB on G₀W₀'s levels is off by 22.7%, and misses the limits too. On 7 more (alcohols, oxides of nitrogen and C2H2), which are too few to judge, the two are off by 12.5% and 20.6%, or 16.1% and 19.5% with a rough value for SiMe4.", "The rates, and the cross sections away from the peak, aren't checked.", "On 240 measured photoelectron bands up to 20 eV, of 50 small closed-shell molecules with no metal (matched in order), G₀W₀ is off by a mean of 0.24 eV (1.6%) and at most 1.0 eV, which passes the limit of 3% that was set beforehand. On 58 measured first bands of closed shells, many with heavy atoms, G₀W₀ is off by a mean of 0.15 eV (1.3%) and at most 0.5 eV, which passes the limit of 3% that was set beforehand. Radicals' aren't checked.", "On 16 measured polarisabilities (of hydrides, halides, three metallocenes and OsO4), ωB97M-V is off by a mean of 0.31 Å³ (3.6%), which passes the limit of 6% that was set beforehand, as do its trends. It had no case like this one, so this counts as unchecked."], "vertical_ionisation_energy_eV": {"ωB97M-V": 10.94, "PBE0-D3(BJ)": 10.92, "r²SCAN-D4": 10.7, "B2GP-PLYP-D3(BJ)": 11.05}, "Hartree–Fock_orbitals_[binding_eV,kinetic_eV,electrons]": [[10.9, 28.9, 2, "moved to the ionisation energy"], [12.2, 32.7, 2], [14.1, 53.6, 2], [15.6, 44.4, 2], [15.9, 82.3, 6], [16.4, 55.0, 2], [16.6, 71.3, 4], [16.7, 79.6, 6], [17.2, 59.9, 2], [17.8, 72.4, 4], [18.0, 39.4, 2], [18.2, 54.3, 2], [19.1, 36.5, 2], [19.7, 42.4, 2], [20.1, 53.2, 2], [21.6, 31.6, 2], [25.0, 42.4, 4], [29.8, 44.2, 2], [31.2, 44.2, 2], [36.4, 49.9, 2], [41.1, 105.2, 4], [41.7, 102.8, 4], [307.9, 435.9, 10], [426.1, 601.9, 2], [714.3, 1013.4, 8]], "BEB_cross_section_Å²": {"12 eV": 0.119, "15 eV": 0.725, "20 eV": 2.99, "30 eV": 8.31, "50 eV": 13.9, "70 eV": 15.9, "100 eV": 16.5, "200 eV": 14.4, "500 eV": 9.07, "1000 eV": 5.67}, "its_peak": {"eV": 97, "Å²": 16.5}, "BEB_rate_coefficient_for_Maxwellian_electrons_m³_per_s": {"kT = 2 eV": {"value": 1.2e-16, "with_the_methods'_highest_and_lowest_ionisation_energies": [1.1e-16, 1.3e-16]}, "kT = 3 eV": {"value": 1.3e-15, "with_the_methods'_highest_and_lowest_ionisation_energies": [1.3e-15, 1.4e-15]}, "kT = 5 eV": {"value": 1.2e-14, "with_the_methods'_highest_and_lowest_ionisation_energies": [1.1e-14, 1.2e-14]}, "kT = 10 eV": {"value": 8e-14, "with_the_methods'_highest_and_lowest_ionisation_energies": [7.9e-14, 8.1e-14]}}, "on_G₀W₀'s_levels": {"G₀W₀_levels_[binding_eV,kinetic_eV,electrons,make-up]": [[11.1, 31.4, 2, "97% C 2p"], [12.0, 38.7, 2, "65% C 2p, 27% N 2p"], [12.6, 61.8, 2, "35% N 2p, 29% F 2p"], [13.7, 85.3, 4, "98% F 2p"], [14.0, 86.1, 2, "97% F 2p"], [14.3, 75.5, 2, "81% F 2p"], [14.4, 81.9, 8, "97% F 2p"], [14.7, 47.4, 2, "49% C 2p, 23% H 1s"], [14.8, 62.2, 2, "55% F 2p, 27% C 2p"], [15.6, 36.0, 2, "49% C 2p, 33% N 2p"], [15.7, 73.3, 4, "87% F 2p"], [16.1, 46.2, 2, "35% C 2p, 25% F 2p"], [16.4, 34.8, 2, "69% C 2p, 24% H 1s"], [17.5, 36.8, 2, "43% C 2p, 34% H 1s"], [17.7, 42.8, 2, "73% C 2p"], [18.2, 50.5, 2, "44% F 2p"], [19.5, 30.1, 2, "43% C 2p, 20% H 1s"], [22.1, 43.3, 4, "42% C 2p, 29% C 2s"], [25.7, 45.2, 2, "59% C 2s"], [26.7, 45.3, 2, "55% C 2s, 26% C 2p"], [30.9, 51.0, 2, "39% N 2s, 32% C 2s"], [35.0, 106.2, 4, "92% F 2s"], [35.7, 102.6, 4, "90% F 2s"], [281.8, 435.4, 10, "99% C 1s", "DFT's"], [394.7, 601.3, 2, "100% N 1s", "DFT's"], [672.6, 1012.9, 8, "100% F 1s", "DFT's"]], "BEB_cross_section_Å²": {"12 eV": 0.0977, "15 eV": 1.0, "20 eV": 4.56, "30 eV": 10.8, "50 eV": 17.0, "70 eV": 19.1, "100 eV": 19.6, "200 eV": 16.7, "500 eV": 10.4, "1000 eV": 6.48}, "its_peak": {"eV": 92, "Å²": 19.6}, "BEB_rate_coefficient_for_Maxwellian_electrons_m³_per_s": {"kT = 2 eV": 1.6e-16, "kT = 3 eV": 1.8e-15, "kT = 5 eV": 1.6e-14, "kT = 10 eV": 1e-13}, "agreement": "Its first level, at 11.06 eV, is 1% above ωB97M-V's vertical ionisation energy. Its peak is 18% above that on Hartree–Fock's levels, and its rate at kT = 3 eV is 42% above theirs."}, "in_ωB97M-V": {"dipole_moment_D": 9.46, "mean_polarisability_Å³": 14.4}, "atoms_in_ωB97X-D3(BJ)_Å": "Sn 0.000 0.000 0.000; F 0.956 1.584 -0.468; F 0.934 -1.317 1.029; F 0.187 -0.909 -1.660; F -1.910 0.110 -0.062; C -1.252 1.895 2.143; C -1.381 2.641 3.307; C -0.440 2.470 4.323; C 0.597 1.556 4.138; C 0.661 0.846 2.945; N -0.249 1.020 1.976; H -1.961 1.975 1.317; H -2.211 3.343 3.410; H -0.515 3.043 5.250; H 1.354 1.389 4.907; H 1.441 0.111 2.743", "run_times": ["ωB97X-D3(BJ) relaxations of a neutral species, with its vibrations, and its single points in four functionals and with spin–orbit coupling, and its ions at that structure, its Hartree–Fock orbitals and its dipole in small fields, in PySCF (16 atoms): 902 s on 16 vCPUs (Intel Xeon).", "ωB97X-D3(BJ) single points of a neutral and its cation, with the neutral's Hartree–Fock orbitals and G0W0 levels, in PySCF (16 atoms): 324 s on 16 vCPUs (AMD EPYC)."]}